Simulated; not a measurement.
{"formula": "C10H10O6", "space_group": "C2/c", "property": "Bader charges", "method": {"name": "r²SCAN+rVV10, with Bader's analysis of the density", "program": "our DFT code", "known_error": "In our tests on over 100 crystals, our DFT code's and VASP's mean charges of an element differed by 0.01 e in the median, and by about 0.3 e at most, in perchlorates, where our DFT code's match a calculation with all the electrons."}, "notes": ["Sites are numbered by element in the order of the structure's list, and are given only where an element's atoms differ by 0.05 e or more.", "A Bader charge is not an oxidation state: in a salt it's usually smaller, and in an alloy it also counts how the atoms share the space.", "Our own script averages the atoms' charges, and gives any maximum of the density on a bond between two like atoms of a non-metal or metalloid to those atoms.", "The remaining notes are on the crystal's structure and ground state.", "In a crystal of molecules, the gap in r²SCAN+rVV10 was typically 35 to 45% narrower than by G₀W₀ in our tests."], "structure": {"cell": {"a": 11.748, "b": 10.357, "c": 7.396, "beta": 90.66}, "sites": [["C", "8f", 0.0236, 0.1464, 0.03], ["C", "8f", 0.0409, 0.3765, 0.0401], ["C", "8f", 0.0632, 0.3917, 0.548], ["C", "8f", 0.1053, 0.4858, 0.089], ["C", "8f", 0.2173, 0.4811, 0.1857], ["H", "8f", -0.017, 0.1429, 0.617], ["H", "8f", 0.0755, 0.0671, 0.0798], ["H", "8f", 0.0608, 0.1446, 0.4099], ["H", "8f", 0.115, 0.3096, 0.5867], ["H", "8f", 0.2122, 0.2956, 0.1898], ["O", "8f", 0.0846, 0.2596, 0.0846], ["O", "8f", 0.2318, 0.0793, 0.2726], ["O", "8f", 0.2378, 0.1332, 0.7716]], "relaxed_in": "r²SCAN+rVV10", "starting_structure": "a measured one from the Crystallography Open Database"}, "values": {"mean_charges_e": {"C": 0.52, "H": 0.2, "O": -1.2}, "charges_of_unlike_sites_e": {"C1": 0.41, "C2": 0.54, "C3": 0.0, "C4": 0.0, "C5": 1.67, "H1": 0.04, "H2": 0.09, "H3": 0.08, "H4": 0.12, "H5": 0.66, "O1": -1.17, "O2": -1.24, "O3": -1.2}, "mean_basin_volumes_Å3": {"C": 8.1, "H": 4.9, "O": 15.7}}, "ground_state": {"method": "r²SCAN+rVV10", "program": "our DFT code", "energy_above_hull_meV_per_atom": 218, "magnetic_order": "none"}, "notes_on_the_results": {"notes": ["The remaining notes are on the crystal's structure and ground state.", "Its volume ends 6% smaller than in the measured structure from which it began. The calculation leaves out thermal and zero-point expansion."]}, "run_times": {"this_property": ["Our DFT code, r²SCAN+rVV10 single point with Bader charges (52 atoms, 96 k-points): 34 s on 16 vCPUs (Intel Xeon)."]}}